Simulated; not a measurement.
{"formula": "TlBa2InO5", "space_group": "Ima2", "property": "electric field gradients and quadrupole couplings", "method": {"name": "r²SCAN", "program": "dft", "known_error": "In our tests on 74 crystals, 83 quadrupole couplings of various elements lay typically 10% from the measured ones, and within 25% four times in five, though small ones can be far off."}, "notes": ["The gradients are for atoms at rest. Vzz is the tensor's principal value of largest size. A coupling is the size of eQVzz/h, for the isotope's tabulated quadrupole moment Q (Stone, IAEA, INDC(NDS)-0833, 2021). A site's number counts its element's sites in the structure's order.", "Spin–orbit coupling is left out, which can move the gradients at and beside Tl and In. In our tests it moved some heavy elements' by next to nothing, and Bi's in Bi₂Se₃ by over half.", "We haven't compared a gradient at Tl with measurement, so the known error doesn't cover it.", "The remaining notes are on the crystal's structure and ground state.", "The gap of an oxide of Zn, Cd, In or tetravalent Sn in r²SCAN is often half the real one."], "caution": "Some of these results are doubtful; see the notes after them.", "values": {"sites": {"Tl": {"Vzz_1e21_V_per_m2": -27.2, "asymmetry": 0.29}, "Ba": {"Vzz_1e21_V_per_m2": -6.8, "asymmetry": 0.73, "isotope": "137Ba", "quadrupole_coupling_size_MHz": 38.8, "highest_NQR_line_MHz": 21.1}, "In": {"Vzz_1e21_V_per_m2": 15.1, "asymmetry": 0.07, "Vzz_axis": "along a (towards a neighbouring O)", "isotope": "115In", "quadrupole_coupling_size_MHz": 282, "highest_NQR_line_MHz": 46.9}, "O1": {"Vzz_1e21_V_per_m2": -8.75, "asymmetry": 0.85, "isotope": "17O", "quadrupole_coupling_size_MHz": 5.42, "highest_NQR_line_MHz": 1.47}, "O2": {"Vzz_1e21_V_per_m2": 8.48, "asymmetry": 0.14, "isotope": "17O", "quadrupole_coupling_size_MHz": 5.25, "highest_NQR_line_MHz": 1.57}, "O3": {"Vzz_1e21_V_per_m2": 14.2, "asymmetry": 0.07, "isotope": "17O", "quadrupole_coupling_size_MHz": 8.76, "highest_NQR_line_MHz": 2.63}}}, "structure": {"cell": {"a": 17.217, "b": 6.062, "c": 5.967}, "sites": [["Tl", "4b", 0.25, 0.0491, 0], ["Ba", "8c", 0.1082, 0.5097, 0.0247], ["In", "4a", 0, 0, 0.0276], ["O", "4b", 0.25, 0.1077, 0.6305], ["O", "8c", 0.006, 0.2467, 0.7746], ["O", "8c", 0.1329, 0.5434, 0.5468]], "relaxed_in": "r²SCAN", "starting_structure": "a guess, made by putting other elements into another crystal's structure, and relaxing or resizing it with learned potentials"}, "ground_state": {"method": "r²SCAN", "program": "dft", "energy_above_hull_meV_per_atom": 0, "magnetic_order": "none"}, "notes_on_the_results": {"notes": ["Among the atoms of In, Vzz lies along 2 different directions.", "By Löwdin's projections, In's p orbital along the axis of Vzz holds 0.40 electrons, and the two across it 0.43 each on average. These counts move charge from anions to cations, so they compare only between sites with like neighbours, and to about 0.03 electron. In our tests an imbalance of under 0.2 electron followed the gradient poorly.", "Where the asymmetry is near 1, Vzz's sign and axis say little."]}, "run_times": {"this_property": ["r²SCAN single point with electric field gradients (18 atoms, 144 k-points): 21 s on 4 vCPUs (AMD EPYC).", "r²SCAN single point (18 atoms, 144 k-points): 27 s on 4 vCPUs (AMD EPYC).", "Together these used 3.2 vCPU-minutes."]}}